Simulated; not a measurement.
{"formula": "TiAl3", "space_group": "Pm-3m", "property": "surface energy and work function", "of": {"face": "(1 1 0)", "termination": "half a plane of TiAl, with 2 Al at 1.40 Å beneath it as cut"}, "method": {"name": "r²SCAN on a slab", "program": "dft", "known_error": "In our r²SCAN tests, work functions were 0.2 eV too low on average and up to 0.7 (37 faces of 16 crystals), and five elements' mean surface energies within 21% of measurement; compounds' are untested."}, "notes": ["The surface stress is rough: in our test on one face of a metal, it went from 0.8 to 1.9 N/m with the mesh and the thickness.", "The cut leaves half of one plane on each side, and a face that ends in a whole plane can have very different values.", "The cut breaks 27.1 Al–Al (2.80 Å) and 27.1 Ti–Al (2.80 Å) bonds per nm², for the two new faces together.", "The slab is bare and stoichiometric. A learned potential (PET-OMat) chose its cut and starting positions, from which r²SCAN relaxed it. A reconstruction may have been missed, and no other thickness was tried."], "caution": "The crystal's structure or ground state is in some doubt; see the notes after the results.", "structure": {"cell": {"a": 3.956}, "sites": [["Ti", "1a", 0, 0, 0], ["Al", "3c", 0, 0.5, 0.5]], "relaxed_in": "r²SCAN", "starting_structure": "a calculated one from the Materials Cloud three-dimensional crystals database, as copied in the data set Massive Atomic Diversity", "slab": {"atoms": 48, "thickness_A": 16.8, "surface_cell": {"a": 5.59, "b": 7.91, "gamma": 90.0}}}, "values": {"surface_energy_J_per_m2": 1.44, "work_function_eV": 4.2, "tensile_surface_stress_averaged_over_directions_N_per_m": 2.4, "outer_atoms_move_out_from_slab_middle_A": {"Ti": -0.22, "Al": 0.03}}, "ground_state": {"method": "r²SCAN", "program": "dft", "energy_above_hull_meV_per_atom": 33, "magnetic_order": "none"}, "notes_on_the_results": {"notes": ["Another cut of this face gives 1.61 J/m², as the mean of its two sides.", "Another cut of this face gives 1.54 J/m².", "The remaining notes are on the crystal's structure and ground state.", "The crystal lies 33 meV per atom above another structure of this formula, in space group I4/mmm."]}, "run_times": {"this_property": ["The learned potential PET-OMat, first guess at the structure, which DFT may not use (4 atoms): 7 s on 4 vCPUs (AMD EPYC).", "The learned potential PET-OMat, screening and relaxations of candidate slabs, 3 runs (at most 112 atoms): from 24 s (1 face) to 99 s (8 faces) on 16 vCPUs (AMD EPYC), summing to 2.6 min.", "r²SCAN relaxation in a fixed cell, 5 runs (cell with vacuum): from 11 s (28 atoms, 49 k-points, 5 steps) to 31 s (48 atoms, 35 k-points, 6 steps) on 16 vCPUs (AMD EPYC), summing to 88 s.", "r²SCAN single point, 4 runs (cell with vacuum): from 9 s (28 atoms, 100 k-points) to 34 s (48 atoms, 70 k-points) on 16 vCPUs (AMD EPYC), summing to 97 s.", "r²SCAN single point, 5 runs: from 8 s (4 atoms, 3,332 k-points) to 21 s (4 atoms, 2,900 k-points) on 4 vCPUs (AMD EPYC), summing to 72 s.", "Together these used 96 vCPU-minutes.", "These runs were for 5 cuts of its faces together."]}}